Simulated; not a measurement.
{"formula": "C5H6S4", "space_group": "C2/c", "property": "orbital make-up of the electronic states", "method": {"name": "r²SCAN+rVV10, with Löwdin's projections of the states", "program": "our DFT code", "known_error": "In our tests on 61 crystals, our DFT code and VASP agreed within 0.05 eV on a centre and 1 point on a share nine times in ten, but another choice of orbitals often changes a share by 10 to 60% of itself, and typically moves a centre by 0.1 eV, or by 0.3 for an early metal's d and 0.7 for a metal's p."}, "notes": ["Our DFT code projects the states on free atoms' orbitals, made orthogonal by Löwdin's method, and our own script averages over energy, so counts and shares are approximate.", "A shell's centre is the mean energy of the middle 80% of its filled states, over all its element's atoms, and its marks are the means around their 10% and 90% points. Its count includes its share of the bonds, so a formally empty shell has one too.", "Energies are from the valence-band top, and states are counted down to −12 eV, or −17 for C 2p and S 3p. A shell may have gaps between its marks, so its centre is a mean and needn't be a level. Weight in a distant band can pull a mark far out, and the centre too.", "The shares of the highest filled and the lowest empty state are means over any states that are degenerate with them. Those within 0.3 eV can differ, since a flatter band nearby can outweigh that state.", "The rest of the states lies in shells that aren't named, such as most elements' outer s, or in no orbital, as between the atoms.", "The remaining notes are on the crystal's structure and ground state.", "In a crystal of molecules, the gap in r²SCAN+rVV10 was typically 35 to 45% narrower than by G₀W₀ in our tests."], "values": {"filled_shells": {"C 2p": {"electrons_per_atom": 3.2, "centre_eV": null, "lower_mark_eV": null, "upper_mark_eV": -2.6}, "H 1s": {"electrons_per_atom": 0.7, "centre_eV": -5.63, "lower_mark_eV": -10.2, "upper_mark_eV": -3.1}, "S 3p": {"electrons_per_atom": 4.1, "centre_eV": -3.17, "lower_mark_eV": -8.3, "upper_mark_eV": -0.2}}, "shares_within_0.3_eV_of_the_valence_band_top_percent": {"S 3p": 86, "C 2p": 11, "H 1s": 1, "the rest": 3}, "shares_within_0.3_eV_of_the_conduction_band_bottom_percent": {"C 2p": 47, "S 3p": 45, "H 1s": 1, "the rest": 6}, "shares_of_the_highest_filled_state_percent": {"S 3p": 83, "C 2p": 14, "H 1s": 1, "the rest": 2}, "shares_of_the_lowest_empty_state_percent": {"C 2p": 49, "S 3p": 43, "the rest": 7}}, "structure": {"cell": {"a": 15.501, "b": 7.52, "c": 13.342, "beta": 96.29}, "sites": [["C", "8f", 0.0016, 0.2322, 0.4477], ["C", "8f", 0.0703, 0.1997, 0.1366], ["C", "8f", 0.1524, 0.4037, 0.5151], ["C", "8f", 0.2222, 0.0204, 0.8864], ["C", "8f", 0.2263, 0.4926, 0.0207], ["H", "8f", 0.0242, 0.2936, 0.9877], ["H", "8f", 0.0487, 0.12, 0.1974], ["H", "8f", 0.0345, 0.1079, 0.4709], ["H", "8f", 0.0981, 0.3237, 0.168], ["H", "8f", 0.1218, 0.1259, 0.1053], ["H", "8f", 0.2569, 0.0802, 0.0445], ["S", "8f", 0.0831, 0.3803, 0.406], ["S", "8f", 0.1305, 0.1369, 0.8567], ["S", "8f", 0.1304, 0.2958, 0.6245], ["S", "8f", 0.2381, 0.3988, 0.7096]], "relaxed_in": "r²SCAN+rVV10", "starting_structure": "a measured one from the Crystallography Open Database"}, "ground_state": {"method": "r²SCAN+rVV10", "program": "our DFT code", "energy_above_hull_meV_per_atom": 136, "magnetic_order": "none"}, "notes_on_the_results": {"notes": ["Part of C 2p lies far down, among the s bands, which pull its lower mark down to −12.3 eV, and can pull its centre too, which comes out at −5.93 eV, so neither is given as a value.", "The remaining notes are on the crystal's structure and ground state.", "Its volume ends 6% smaller and its cell's c ends 7% shorter than in the measured structure from which it began. The calculation leaves out thermal and zero-point expansion."]}, "run_times": {"this_property": ["Our DFT code, r²SCAN+rVV10 single point with density of states (60 atoms, 48 k-points, 320-point k-mesh for the density of states): 2.4 min on 16 vCPUs (Intel Xeon)."]}}